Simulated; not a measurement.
{"series": "Ions by the loss of acac from M(acac)(cod), in the gas", "what_changes": "the central atom, M", "about": "These values are gathered from the members' own records, and the series may have further members that aren't given here. A pair of members is compared in the methods that have both. The methods disagree on it if two put it in opposite orders, each by more than any stated margin, and it's otherwise too close to tell if one is within that margin. Signs are counted likewise. A percentage is null where the mean size is within the margin. Agreement between methods doesn't show that they're right.", "quantities": [{"quantity": "the threshold at 0 K of dissociative attachment, with the electron on what is lost, in eV", "methods_and_checks": ["A threshold is the least energy that an electron has to bring for the parts at rest, with no barrier or resonance calculated, and a negative one means that the step gives out energy. Single points in PySCF, in a triple-zeta basis with diffuse functions (quadruple zeta for CCSD(T)), on ωB97X-D3(BJ) structures, with a shared spin–orbit shift and, unless the value is vertical, zero-point energy. A member may never have been made. Each ion has the lowest form that any start reached. Other isomers weren't searched for, and may lie lower. Thresholds of attachment aren't checked against measurements."], "members": [{"member": "e⁻ + Ru(acac)(cod) → Ru(cod) + acac⁻", "ωB97M-V": 1.55, "PBE0-D3(BJ)": 1.47, "r²SCAN-D4": 1.61, "B2GP-PLYP-D3(BJ)": 1.37}, {"member": "e⁻ + Rh(acac)(cod) → Rh(cod) + acac⁻", "ωB97M-V": 1.57, "PBE0-D3(BJ)": 1.54, "r²SCAN-D4": 1.71, "B2GP-PLYP-D3(BJ)": 1.7}, {"member": "e⁻ + Ir(acac)(cod) → Ir(cod) + acac⁻", "ωB97M-V": 2.43, "PBE0-D3(BJ)": 2.36, "r²SCAN-D4": 2.44, "B2GP-PLYP-D3(BJ)": 2.52}], "agreement": {"margin": 0.05, "all methods": {"on_each_member's_sign": {"agree": 3, "disagree": 0}, "on_each_pair's_order": {"agree": 2, "disagree": 0, "too_close_to_tell": 1}}, "PBE0-D3(BJ) against ωB97M-V": {"on_each_member's_sign": {"agree": 3, "disagree": 0}, "on_each_pair's_order": {"agree": 2, "disagree": 0, "too_close_to_tell": 1}, "mean_difference": -0.06, "mean_absolute_difference_as_percent_of_the_mean_size": 3.2, "mean_absolute_difference_in_changes_between_members_as_percent_of_their_mean_size": 5.7}, "r²SCAN-D4 against ωB97M-V": {"on_each_member's_sign": {"agree": 3, "disagree": 0}, "on_each_pair's_order": {"agree": 2, "disagree": 0, "too_close_to_tell": 1}, "mean_difference": 0.07, "mean_absolute_difference_as_percent_of_the_mean_size": 3.8, "mean_absolute_difference_in_changes_between_members_as_percent_of_their_mean_size": 14.8}, "B2GP-PLYP-D3(BJ) against ωB97M-V": {"on_each_member's_sign": {"agree": 3, "disagree": 0}, "on_each_pair's_order": {"agree": 2, "disagree": 0, "too_close_to_tell": 1}, "mean_difference": 0.0133, "mean_absolute_difference_as_percent_of_the_mean_size": 7.2, "mean_absolute_difference_in_changes_between_members_as_percent_of_their_mean_size": 35.2}}}, {"quantity": "the threshold at 0 K of dissociative ionisation, in eV", "methods_and_checks": ["A threshold is the least energy that an electron has to bring for the parts at rest, with no barrier or resonance calculated, and a negative one means that the step gives out energy. Single points in PySCF, in a triple-zeta basis with diffuse functions (quadruple zeta for CCSD(T)), on ωB97X-D3(BJ) structures, with a shared spin–orbit shift and, unless the value is vertical, zero-point energy. A member may never have been made. Each ion has the lowest form that any start reached. Other isomers weren't searched for, and may lie lower. The check that follows covers only the members that are marked as within it. On 16 measured thresholds of dissociative ionisation (of halomethanes, three hydrides and three carbonyls), ωB97M-V is off by a mean of 0.25 eV (2.1%), which passes the limit of 3% that was set beforehand, as do its trends."], "members": [{"member": "e⁻ + Ru(acac)(cod) → Ru(cod)⁺ + acac + 2 e⁻", "ωB97M-V": 10.34, "PBE0-D3(BJ)": 10.21, "r²SCAN-D4": 10.41, "B2GP-PLYP-D3(BJ)": 10.52}, {"member": "e⁻ + Rh(acac)(cod) → Rh(cod)⁺ + acac + 2 e⁻", "ωB97M-V": 10.24, "PBE0-D3(BJ)": 10.14, "r²SCAN-D4": 10.33, "B2GP-PLYP-D3(BJ)": 10.46}, {"member": "e⁻ + Ir(acac)(cod) → Ir(cod)⁺ + acac + 2 e⁻", "ωB97M-V": 10.99, "PBE0-D3(BJ)": 10.84, "r²SCAN-D4": 10.96, "B2GP-PLYP-D3(BJ)": 11.12}], "agreement": {"margin": 0.05, "all methods": {"on_each_member's_sign": {"agree": 3, "disagree": 0}, "on_each_pair's_order": {"agree": 3, "disagree": 0}}, "PBE0-D3(BJ) against ωB97M-V": {"on_each_member's_sign": {"agree": 3, "disagree": 0}, "on_each_pair's_order": {"agree": 3, "disagree": 0}, "mean_difference": -0.127, "mean_absolute_difference_as_percent_of_the_mean_size": 1.2, "mean_absolute_difference_in_changes_between_members_as_percent_of_their_mean_size": 6.7}, "r²SCAN-D4 against ωB97M-V": {"on_each_member's_sign": {"agree": 3, "disagree": 0}, "on_each_pair's_order": {"agree": 3, "disagree": 0}, "mean_difference": 0.0433, "mean_absolute_difference_as_percent_of_the_mean_size": 0.6, "mean_absolute_difference_in_changes_between_members_as_percent_of_their_mean_size": 16.0}, "B2GP-PLYP-D3(BJ) against ωB97M-V": {"on_each_member's_sign": {"agree": 3, "disagree": 0}, "on_each_pair's_order": {"agree": 3, "disagree": 0}, "mean_difference": 0.177, "mean_absolute_difference_as_percent_of_the_mean_size": 1.7, "mean_absolute_difference_in_changes_between_members_as_percent_of_their_mean_size": 12.0}}}, {"quantity": "the threshold at 0 K of dissociative attachment, with the electron on what remains, in eV", "methods_and_checks": ["A threshold is the least energy that an electron has to bring for the parts at rest, with no barrier or resonance calculated, and a negative one means that the step gives out energy. Single points in PySCF, in a triple-zeta basis with diffuse functions (quadruple zeta for CCSD(T)), on ωB97X-D3(BJ) structures, with a shared spin–orbit shift and, unless the value is vertical, zero-point energy. A member may never have been made. Each ion has the lowest form that any start reached. Other isomers weren't searched for, and may lie lower. Thresholds of attachment aren't checked against measurements."], "members": [{"member": "e⁻ + Ru(acac)(cod) → Ru(cod)⁻ + acac", "ωB97M-V": 4.23, "PBE0-D3(BJ)": 4.01, "r²SCAN-D4": 4.13, "B2GP-PLYP-D3(BJ)": 4.07}, {"member": "e⁻ + Rh(acac)(cod) → Rh(cod)⁻ + acac", "note": "The methods disagree on the spin of Rh(cod)⁻: the triplet is lower in PBE0-D3(BJ) and r²SCAN-D4, by up to 0.18 eV. The relaxed Rh(cod)⁻ is taken as the singlet in every method.", "ωB97M-V": 4.26, "PBE0-D3(BJ)": 4.24, "r²SCAN-D4": 4.32, "B2GP-PLYP-D3(BJ)": 4.21}, {"member": "e⁻ + Ir(acac)(cod) → Ir(cod)⁻ + acac", "ωB97M-V": 4.76, "PBE0-D3(BJ)": 4.63, "r²SCAN-D4": 4.6, "B2GP-PLYP-D3(BJ)": 4.9}], "agreement": {"margin": 0.05, "all methods": {"on_each_member's_sign": {"agree": 3, "disagree": 0}, "on_each_pair's_order": {"agree": 2, "disagree": 0, "too_close_to_tell": 1}}, "PBE0-D3(BJ) against ωB97M-V": {"on_each_member's_sign": {"agree": 3, "disagree": 0}, "on_each_pair's_order": {"agree": 2, "disagree": 0, "too_close_to_tell": 1}, "mean_difference": -0.123, "mean_absolute_difference_as_percent_of_the_mean_size": 2.8, "mean_absolute_difference_in_changes_between_members_as_percent_of_their_mean_size": 37.7}, "r²SCAN-D4 against ωB97M-V": {"on_each_member's_sign": {"agree": 3, "disagree": 0}, "on_each_pair's_order": {"agree": 2, "disagree": 0, "too_close_to_tell": 1}, "mean_difference": -0.0667, "mean_absolute_difference_as_percent_of_the_mean_size": 2.4, "mean_absolute_difference_in_changes_between_members_as_percent_of_their_mean_size": 41.5}, "B2GP-PLYP-D3(BJ) against ωB97M-V": {"on_each_member's_sign": {"agree": 3, "disagree": 0}, "on_each_pair's_order": {"agree": 2, "disagree": 0, "too_close_to_tell": 1}, "mean_difference": -0.0233, "mean_absolute_difference_as_percent_of_the_mean_size": 2.6, "mean_absolute_difference_in_changes_between_members_as_percent_of_their_mean_size": 56.6}}}]}